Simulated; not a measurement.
{"formula": "Cs3IF2", "space_group": "Immm", "property": "band gap", "method": {"name": "HSE06, without phonons or spin–orbit coupling, but for the values that name the coupling", "program": "dft"}, "notes": ["The change that spin–orbit coupling makes to the gap is from HSE06 made self-consistent with it."], "values": {"band_gap_eV": 5.27, "gap_type": "direct", "valence_top_at": "Γ", "conduction_bottom_at": "Γ", "least_direct_gap_eV": 5.27, "band_gap_with_spin_orbit_eV": 4.98, "least_direct_gap_with_spin_orbit_eV": 4.98}, "structure": {"cell": {"a": 5.105, "b": 5.873, "c": 14.582}, "sites": [["Cs", "2a", 0, 0, 0], ["Cs", "4j", 0.5, 0, 0.284], ["I", "2c", 0.5, 0.5, 0], ["F", "4i", 0, 0, 0.1936]], "relaxed_in": "r²SCAN+rVV10", "starting_structure": "a calculated one from the Alexandria database"}, "ground_state": {"method": "r²SCAN+rVV10", "program": "dft", "energy_above_hull_meV_per_atom": 24, "band_gap_eV": 4.69, "band_gap_with_spin_orbit_eV": 4.42, "magnetic_order": "none"}, "notes_on_the_results": {"on_the_method": {"known_error": "In our tests on ten ionic halides to which it gave 4 to 6 eV, HSE06 was 1.1 to 2.6 eV narrower than the measured band gap."}}, "run_times": {"this_property": ["HSE06 single point with band energies (6 atoms, 32 k-points, bands at 3 k-points): 7 s on 16 vCPUs (Intel Xeon).", "HSE06 single point (6 atoms, 32 k-points): 9 s on 16 vCPUs (Intel Xeon).", "HSE06+SOC single point (6 atoms, 32 k-points): 48 s on 16 vCPUs (Intel Xeon).", "Together these used 17 vCPU-minutes."]}}